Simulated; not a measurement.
{"film": "amorphous Ga–Zn oxide (Ga:Zn = 1:1)", "defect": "one added H", "method": "Plane-wave PAW DFT in VASP 6.6.1, with the potentials In_d, Ga_d_GW, Zn, O and H, at 450 eV, in a periodic amorphous cell of about 72 metal atoms, made self-consistent at the one k-point (¼, ¼, ¼). Each run begins with a rough one in PBEsol, which in a charged cell gives a BRMIX warning, as it starts from neutral atoms. Every run is a single point at a structure that r²SCAN relaxed in our DFT code, in a cell that a learned potential had quenched. A defect's structure is a minimum from a search about one site. It needn't be the lowest there, nor its charge the stable one. The cell has one defect for about 100 O, and a uniform background cancels any charge. Its O are matched to the perfect film's by the least movement, which also names any vacant site, and a distance from the defect is from the nearest of that site and its H. r²SCAN and LAK are meta-GGAs, and HSE06 is a screened hybrid. A shift is a core electron's binding energy, as XPS sees it, less its element's mean in the perfect cell. An initial-state shift has no hole, and is that of the depth of r²SCAN's 1s level, for the metals too. A shift with the hole comes from the cost in total energy of taking an electron from one atom's O 1s, In 3d, Ga 2p or Zn 2p shell and out of the cell, while the valence electrons relax, without spin, and the atoms and the other core electrons are held. That cost less the 1s level's depth is set against its mean over eight O, or two atoms of that metal, drawn at random from the perfect cell, and the difference is added to the initial-state shift. A defect's cell is aligned with the perfect one on the levels of the half of the atoms that lie furthest from the defect. The atoms described are any hydroxyl's O, the nearest metal to any H on metal and, where electrons are trapped, the nearby metal or pair of metals whose spheres gain most s electrons in r²SCAN. Beside an H, those must also match the metals that hold the electrons in our DFT code. If that leaves no O or no metal, the most changed one is added, which is that within 4 Å whose 1s level the defect moves most, up or down. In, Ga and Zn count as bonded to O within 2.65, 2.35 and 2.5 Å, and to H within 2.45, 2.2 and 2.25, and H to O within 1.3.", "film's_making": "The film is modelled by 8 cubic, periodic and stoichiometric cells of 162 atoms, with no surface and no hydrogen of their own. A learned potential cooled each from a melt, at 10 K/ps from 1,900 to 700 K, at no pressure. r²SCAN relaxed the cells to zero pressure, though a cube keeps a shear stress of about 1 GPa, and aged them: it put a vacancy (neutral, and +2) or a proton at each O, or a hydride beside each metal atom, relaxed, undid that and relaxed again, and kept any form that was over 0.04 eV lower with no O–O or metal–metal bond. A wider search can still find lower ones. A sputtered or ALD film isn't made so, and its structure may differ.", "known_errors": "An initial-state shift can have the wrong sign beside a defect: in our first 450 or so defects, r²SCAN's hole added 0.4 to 1.0 eV at a hydroxyl, and took 0.3 to 1.0 eV from a metal with trapped electrons, 0.2 ± 0.1 from a hydride's metal and 0.1 ± 0.2 from an O beside a vacancy. Beside a charged defect that was alone, with no free carriers, the shifts would be roughly 0.2 eV higher for each positive charge and lower for each negative one, which can be 100% of them, and that isn't added. The few drawn atoms leave the zero of the shifts with a hole unsure by about 0.04 eV, or 8% of a shift of 0.5 eV. In five defects' cells, a cutoff of 600 eV or four k-points moved r²SCAN's shifts by at most 0.01 eV, or 2% of their mean size. Between gases, such shifts were within about 5% of those of PySCF with all electrons, though each metal had only two or three gases. No larger cell was tried, and no second code has repeated a film.", "lab_check": "Against hydroxyls' measured O 1s shifts in eight crystalline hydroxides and oxyhydroxides, r²SCAN's were 14% (0.16 eV) off on average, mostly too small, which passes our bar of 25%. LAK's and HSE06's were 12% off. In amorphous InGaZnO₄, ZnGa₂O₄ and ZnAl₂O₄, seven separations of O 1s from a metal's line, less the same in that metal's own oxide, were 92% (0.23 eV) off in r²SCAN, which misses that bar, though the sources themselves scatter by 0.1 to 0.3 eV. The shifts of metal–metal bonds in GaSe and InSe had the right sign and were 33% too small, but are too few for a test. No shift at a vacancy or a hydride was checked.", "series": "XPS shifts: added H atoms in amorphous Ga–Zn oxide (Ga:Zn = 1:1)", "cell": {"name": "cell 3, site 89", "atoms_with_no_defect": "Ga36 Zn36 O90", "side_Å": 12.71, "film's_density_g/cm³": 5.17}, "charge": "−1", "hydrogen_is": "H on metal", "atoms_within_4_Å_of_the_defect_or_described_below,_by_their_numbers_in_this_cell,_xyz_in_Å": "H 162: 0.00 0.00 0.00; Zn 60: 0.49 0.93 1.39; Zn 36: -1.51 -0.96 0.13; Zn 42: 1.41 -1.72 0.50; Zn 43: 1.67 1.26 -1.09; O 73: -2.35 0.54 -0.80; O 100: 2.06 -0.93 -1.20; O 154: 1.52 -0.57 2.05; Zn 65: -1.50 2.22 -0.25; O 148: -0.42 -2.73 0.22; O 139: 0.11 2.39 -1.40; O 89: -1.74 -0.81 2.10; O 120: -0.96 2.15 1.72; O 156: 2.25 1.79 0.78; Zn 37: 1.30 -2.11 -2.62; O 136: -0.56 -2.28 -2.76; Zn 58: -2.30 1.03 2.63; O 90: -0.03 0.43 -3.67; Ga 9: -0.39 2.18 -3.12; Zn 68: 3.16 0.59 2.14; O 146: -3.34 -1.94 0.03; Zn 63: -1.15 -3.49 -1.44", "about_this_form": ["This form came from a search for H on metal, which usually isn't the lowest at this charge: in r²SCAN a hydroxyl beside a metal–metal bond is often lower.", "The film doesn't go back once this defect is undone, so its changes include a lasting rearrangement."], "atoms": [{"line": "O 1s of atom 156", "is": "the most changed O within 4 Å", "neighbours_(and_how_many_O_each_metal_has)": "Zn at 1.94 Å (4 O), Zn at 2.03 Å (4 O), Zn at 2.03 Å (4 O), Zn at 2.06 Å (3 O)", "from_the_defect_Å": 2.98, "in_the_perfect_film": "Zn at 1.89 Å (4 O), Zn at 1.90 Å (4 O), Zn at 1.91 Å (4 O)", "moved_from_there_Å": 0.29, "initial-state_shift_in_r²SCAN_eV": -0.14, "of_which_the_change_from_the_perfect_film_eV": 0.65, "shift_with_the_hole_eV": {"r²SCAN": -0.5, "LAK": -0.53, "HSE06": -0.54}}, {"line": "Zn 2p of atom 60", "is": "the nearest metal to an H on metal", "neighbours": "O at 1.93, 1.93 and 2.06 Å; H at 1.74 Å; nearest metal Zn at 2.76 Å", "from_the_defect_Å": 1.74, "in_the_perfect_film": "O at 1.91, 1.92, 1.96 and 2.31 Å; nearest metal Zn at 2.63 Å", "moved_from_there_Å": 1.23, "initial-state_shift_in_r²SCAN_eV": 0.35, "of_which_the_change_from_the_perfect_film_eV": 0.1, "shift_with_the_hole_eV": {"r²SCAN": 0.08, "LAK": 0.04, "HSE06": 0.03}}], "other_atoms_within_4_Å": {"columns": "the atom (and its neighbours), its distance from the defect in Å, its initial-state shift in r²SCAN, and the change in that from the perfect film, in eV", "rows": ["Zn 36 (4 O and 1 H, was 4 O) 1.79 -0.12 -0.22", "Zn 42 (4 O) 2.28 -0.14 -0.10", "Zn 43 (4 O) 2.35 0.17 0.27", "O 73 (GaZn2) 2.54 -0.76 -0.38", "O 100 (GaZn3) 2.56 0.05 -0.10", "O 154 (Zn4) 2.62 -0.47 -0.15", "Zn 65 (4 O) 2.69 -0.41 -0.06", "O 148 (GaZn3) 2.77 0.49 -0.43", "O 139 (GaZn2) 2.78 -0.39 0.03", "O 89 (GaZn2, was GaZn3) 2.85 -0.55 -0.47", "O 120 (Zn4) 2.91 0.27 -0.16", "Zn 37 (4 O) 3.61 -0.01 -0.06", "O 136 (GaZn2) 3.62 -0.34 -0.12", "Zn 58 (4 O) 3.64 -0.32 -0.35", "O 90 (Ga2Zn) 3.69 -0.22 0.09", "Ga 9 (4 O) 3.83 0.08 0.05", "Zn 68 (4 O) 3.86 -0.36 0.20", "O 146 (Ga2Zn) 3.86 -0.21 -0.21", "Zn 63 (4 O) 3.95 0.19 -0.13"]}, "initial-state_shifts_in_r²SCAN_of_the_cell's_90_O": {"mean_change_from_the_perfect_film_of_the_11_within_4_Å_eV": -0.11, "greatest_eV": {"here": 1.12, "at_the_same_sites_in_the_perfect_film": 1.06}, "number_over_+0.8_eV": {"here": 3, "at_the_same_sites_in_the_perfect_film": 5}}, "rough_addition_to_the_shifts_beside_the_defect_if_it_were_alone,_with_no_background_or_free_carriers,_as_a_point_charge_in_the_film's_calculated_static_permittivity_eV": -0.24, "mean_seconds_for_one_hole_on_16_vCPUs,_with_the_last_two_starting_from_r²SCAN's_orbitals": {"the start in PBEsol": 236, "r²SCAN": 288, "LAK": 301, "HSE06": 2289}, "run_times": ["r²SCAN ground state, with core levels and field gradients, in VASP, 2 runs (162 to 163 atoms): 385 to 774 s each on 16 vCPUs (Intel Xeon).", "single points with a core hole in r²SCAN, then LAK, then HSE06, in VASP, 2 runs (163 atoms): 2,359 to 3,873 s each on 16 vCPUs (AMD EPYC, Intel Xeon).", "LAK ground state, with core levels and field gradients, in VASP (163 atoms): 600 s on 16 vCPUs (AMD EPYC).", "HSE06 ground state, with core levels and field gradients, in VASP (163 atoms): 3,515 s on 16 vCPUs (AMD EPYC)."]}